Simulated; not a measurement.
{"formula": "Ba2In2Ge", "space_group": "C2/m", "property": "relaxed structure and formation energy", "method": {"name": "r²SCAN", "program": "dft", "known_error": "On alloys and other crystals with few anions or none in our tests, it missed measured formation enthalpies by 0.05 eV per atom and volumes by 1.5% on average. Its competing phases and elements may have used any of our builds. Put on one zero, their energies agreed within 0.13 meV per atom in nine of ten, but about one magnetic run in fifty ended in another state."}, "notes": ["A learned potential took the relaxation's first steps, and DFT finished it. No distortion of lower symmetry was looked for, except any that an order of spins or orbitals brings, so the crystal may be unstable against one.", "The hull is built from a list of measured and predicted phases of these elements, in the same method. Most of those were relaxed by a learned potential and then loosely by DFT, which in a few left the potential's cell as it was.", "The states at the Fermi level are averaged over about 0.1 eV.", "A label such as Ba1 counts that element's sites, in the structure's order.", "The formation energy is relative to bcc Ba, tetragonal In and diamond Ge.", "Our list of phases has no other structure of this formula, so none was compared."], "values": {"formation_energy_eV_per_atom": -0.601, "energy_above_hull_meV_per_atom": 80, "cohesive_energy_eV_per_atom": 3.15, "band_gap_eV": 0.0, "states_at_fermi_level_per_eV_per_atom": 0.42, "unenhanced_sommerfeld_coefficient_mJ_per_K2_per_mol_of_atoms": 0.99, "density_g_per_cm3": 5.42, "volume_Å3_per_atom": 35.37, "magnetic_order": "none", "dimensions_of_bonding": 3, "is_polar": false, "nearest_neighbours_Å": {"In–Ge": 2.73, "Ba–In": 3.44, "Ba–Ge": 3.47}, "neighbours": {"Ba1": "6 In at 3.44 to 3.78 Å and 2 Ge at 3.65 Å", "Ba2": "4 Ge (2 at 3.47, 1 at 3.69 and 1 at 4.10 Å) and 7 In at 3.68 to 3.87 Å", "In1": "2 Ge at 2.73 Å, 1 In at 2.79 Å and 6 Ba at 3.44 to 3.87 Å", "In2": "1 Ge at 2.78 Å, 1 In at 3.59 Å and 7 Ba at 3.60 to 3.78 Å", "Ge": "3 In (2 at 2.73 and 1 at 2.78 Å) and 6 Ba at 3.47 to 4.10 Å"}, "lowest_mixture_of_other_formulas": [{"formula": "BaIn2", "space_group": "Imma", "share_of_atoms": 0.6, "formation_energy_eV_per_atom": -0.655, "structure_is_from": "the Materials Project"}, {"formula": "BaGe", "space_group": "Cmcm", "share_of_atoms": 0.4, "formation_energy_eV_per_atom": -0.719, "structure_is_from": "the Materials Project"}], "energy_above_that_mixture_meV_per_atom": 80}, "structure": {"cell": {"a": 13.284, "b": 4.55, "c": 12.696, "beta": 112.81}, "sites": [["Ba", "4i", 0.0989, 0, 0.3959], ["Ba", "4i", 0.2884, 0, 0.8641], ["In", "4i", 0.0161, 0, 0.8976], ["In", "4i", 0.3752, 0, 0.375], ["Ge", "4i", 0.4212, 0, 0.1789]], "relaxed_in": "r²SCAN", "before_relaxation": {"source": "a calculated one from the Alexandria database", "space_group": "C2/m", "cell": {"a": 13.325, "b": 4.585, "c": 12.827, "beta": 113.16}, "sites": [["Ba", "4i", 0.0985, 0, 0.396], ["Ba", "4i", 0.2892, 0, 0.8655], ["In", "4i", 0.0132, 0, 0.8951], ["In", "4i", 0.3735, 0, 0.3753], ["Ge", "4i", 0.4188, 0, 0.1783]]}}, "notes_on_the_results": {"notes": ["No lower state came from starting with parallel or opposed spins."]}, "run_times": {"relaxation_and_ground_state": ["The learned potential PET-MAD, first guess at the structure, which DFT may not use (10 atoms): 11 s on 4 vCPUs (AMD EPYC).", "r²SCAN single point, 4 runs (10 atoms): from 13 s (120 k-points, light settings) to 26 s (30 k-points, spin-polarised) on 4 vCPUs (AMD EPYC), summing to 77 s.", "r²SCAN single point, 7 runs (spin-polarised, light settings): from 11 s (10 atoms, 120 k-points) to 41 s (20 atoms, 64 k-points) on 16 vCPUs, summing to 2.1 min.", "r²SCAN relaxation, 2 runs (10 atoms): 15 s (288 k-points, 2 steps) and 24 s (135 k-points, 7 steps) on 16 vCPUs (AMD EPYC).", "r²SCAN single point with band energies (10 atoms, 135 k-points, bands at 218 k-points): 12 s on 16 vCPUs (AMD EPYC).", "Together these used 53 vCPU-minutes."]}}